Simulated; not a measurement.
{"reaction": "Rh(C5Me5)(cod) → Rh(cod) + C5Me5", "what": "Loss of C5Me5 from (1,5-cyclooctadiene)(pentamethylcyclopentadienyl)rhodium as a radical, in the gas", "ligands": {"C5Me5": "pentamethylcyclopentadienyl", "cod": "1,5-cyclooctadiene"}, "about": "Each species is calculated as one uncharged molecule in vacuum, in its lowest form found, whatever its form in a real solid, liquid or vapour. Molecules are chosen to fill series, and some have never been made.", "series": ["Loss of X from Rh(cod)X as a radical, in the gas"], "method": {"program": "The DFT code, in Gaussian basis sets, with all electrons and scalar relativity (X2C).", "structures": "Shapes, conformers and spins were searched with the learned potential OrbMol-v2. The lowest few of each spin were then relaxed in PBE0-D3(BJ), which also gave the harmonic vibrations. That used x2c-TZVPPall on C and H, and the energies' basis on other atoms.", "energies": "Single points on those structures, each with a search for lower electronic states, in x2c-TZVPPall (quadruple zeta from K on) with added diffuse functions, and with no counterpoise correction. Open shells are unrestricted, and so is a singlet where that lowers it. Each species has the spin that is lowest in ωB97M-V, which is the main method. ωB97M(2) is a double hybrid. Its second-order term can fail badly for a partly filled d shell, above all in the first row.", "thermal_terms": "An ideal gas at 1 bar, of rigid rotors with PBE0-D3(BJ)'s unscaled harmonic vibrations. The entropy of modes under about 100 cm⁻¹ is damped by Grimme's formula. Only one conformer counts, so entropies and free energies of floppy molecules are rough. All the methods share these terms, and the spin–orbit shift.", "charges_and_bond_orders": "Intrinsic charges and spin populations come from the DFT code's own form of intrinsic atomic orbitals, and bond orders are Wiberg–Mayer indices in similar orbitals.", "spin_orbit_coupling": "Its shift is that of self-consistent two-component PBE0, in a triple-zeta basis with spin–orbit core potentials on heavy atoms. A light degenerate radical has its first-order lowering instead, and a free F, Cl or Br atom has its hydride's shift plus that lowering (an atom's from the DFT code's built-in PBE atom)."}, "check_against_measurements": "This reaction counts as unchecked, as the check had too few cases like it. On 30 measured transition metals' bond enthalpies (nearly all to F, Cl or methyl, and none of them to Zr or Hf), ωB97M-V is off by a mean of 18 kJ/mol (4.8%), and passes the marks that were set beforehand.", "check_of_the_search": "Of 139 random reactions that were searched again, with 2.5 times the effort and other random starts, 0 of 263 species and 2 of 32 saddles came out over 4 kJ/mol lower. The largest fall in a barrier was 41 kJ/mol (13%). The reaction enthalpies moved by a mean of 0.1 kJ/mol (0.04%). That leaves out 1 whose repeat hadn't ended.", "doubts": ["Some of these results are doubtful; see the notes after them."], "products_less_reactants": {"enthalpy_at_298_K_kJ_per_mol": {"ωB97M-V": 385.8, "PBE0-D3(BJ)": 373.2, "r²SCAN-D4": 371.4, "ωB97M(2)": 439.8}, "agreement": "The 4 values agree on its sign. They span 68 kJ/mol, or 18% of ωB97M-V's.", "its_parts_kJ_per_mol": {"ωB97M-V electronic energy": 401.9, "spin–orbit shift": -0.3, "PBE0-D3(BJ) zero-point energy": -19.2, "heating to 298 K": 3.3}, "PBE0-D3(BJ)_entropy_at_298_K_J_per_mol_K": 213, "ωB97M-V_Gibbs_energy_at_1_bar_kJ_per_mol": {"298 K": 322, "500 K": 278, "700 K": 235}, "D3(BJ)_dispersion's_part_of_PBE0's_value_kJ_per_mol": 40.4}, "the_broken_bond_in_PBE0-D3(BJ)": {"ligand": "C5Me5", "binds": "by 5 of its 5 possible donor atoms", "distances_Å": {"Rh–C": [2.198, 2.215, 2.241, 2.264, 2.269]}, "sum_of_those_bonds'_orders": 1.05, "ligand's_intrinsic_charge_e": -0.31, "ligand's_Bader_charge_e": -0.19, "electronic_energy_to_part_the_unrelaxed_fragments_kJ_per_mol": 419, "their_relaxation_afterwards_kJ_per_mol": {"the rest": -11, "the ligand": -18}}, "ceilings_on_the_rate": {"method": "A rough ceiling, as no path was searched: the equilibrium constant, times the rate at which the two products would rejoin if every collision of hard spheres 5 Å across did so, and at most kT/h. A barrier to rejoining, a change of spin or the need to line up makes the real rate lower, perhaps by powers of ten. It's the forward rate alone, in the high-pressure limit, so a small molecule at a reactor's pressure can be far slower, and a surface far faster. The rates aren't checked against measurements, and an error of 10 kJ/mol changes one 8-fold at 300 °C. The methods share their entropies, whose error can be tenfold too, and isn't in the spread.", "200 °C": {"log10_of_the_rate_per_s": {"ωB97M-V": -21.8, "PBE0-D3(BJ)": -20.4, "r²SCAN-D4": -20.2, "ωB97M(2)": -27.7}, "spread_across_methods_in_powers_of_ten": 7.5, "in_ωB97M-V": {"set_by": "the products' parting", "ΔH_kJ_per_mol": 385, "log10_of_the_prefactor_of_exp(−ΔH/RT)_per_s": 20.8}}, "300 °C": {"log10_of_the_rate_per_s": {"ωB97M-V": -14.4, "PBE0-D3(BJ)": -13.2, "r²SCAN-D4": -13.0, "ωB97M(2)": -19.3}, "spread_across_methods_in_powers_of_ten": 6.2, "in_ωB97M-V": {"set_by": "the products' parting", "ΔH_kJ_per_mol": 385, "log10_of_the_prefactor_of_exp(−ΔH/RT)_per_s": 20.7}}, "400 °C": {"log10_of_the_rate_per_s": {"ωB97M-V": -9.2, "PBE0-D3(BJ)": -8.2, "r²SCAN-D4": -8.1, "ωB97M(2)": -13.4}, "spread_across_methods_in_powers_of_ten": 5.3, "in_ωB97M-V": {"set_by": "the products' parting", "ΔH_kJ_per_mol": 384, "log10_of_the_prefactor_of_exp(−ΔH/RT)_per_s": 20.6}}}, "species": [{"species": "Rh(C5Me5)(cod)", "name": "(1,5-cyclooctadiene)(pentamethylcyclopentadienyl)rhodium", "formula": "C18H27Rh", "spin": "singlet", "spins_tried": ["singlet", "triplet"], "starts_relaxed": {"by the learned potential": 54, "by DFT, until clearly higher": 3}, "in_PBE0-D3(BJ)": {"bonds_to_the_centre": [{"ligand": "C5Me5", "count": 1, "binds": "by 5 of its 5 possible donor atoms", "distances_Å": {"Rh–C": [2.198, 2.215, 2.241, 2.264, 2.269]}, "sum_of_those_bonds'_orders": 1.05, "ligand's_intrinsic_charge_e": -0.31}, {"ligand": "cod", "count": 1, "binds": "by 4 of its 4 possible donor atoms", "distances_Å": {"Rh–C": [2.095, 2.097, 2.105, 2.109]}, "sum_of_those_bonds'_orders": 1.99, "ligand's_intrinsic_charge_e": -0.41}], "angles_degrees": {"C5Me5–Rh–cod": [179]}, "centre's_charge_e": {"intrinsic": 0.72, "Bader": 0.48}, "dipole_moment_D": 1.31, "highest_filled_level_eV": -5.0, "orbital_gap_eV": 4.69, "zero_point_energy_kJ_per_mol": 1064.4, "entropy_at_298_K_J_per_mol_K": 607, "strongest_harmonic_infrared_bands_[cm⁻¹,km/mol]": [[3000, 159], [3034, 142], [3040, 94], [3059, 118], [3137, 137]], "atoms_Å": "Rh 0.000 0.000 0.000; C 2.017 -0.626 2.628; C 1.730 -0.864 1.187; C 0.995 -1.932 0.635; C 0.355 -3.053 1.377; C 1.009 -1.782 -0.799; C 0.412 -2.746 -1.765; C 1.820 -0.656 -1.131; C 2.224 -0.227 -2.499; C 2.212 -0.052 0.098; C 3.109 1.128 0.249; H 2.996 -1.029 2.908; H 2.028 0.440 2.863; H 1.270 -1.096 3.266; H 1.016 -3.924 1.423; H -0.570 -3.375 0.896; H 0.112 -2.767 2.400; H -0.536 -3.143 -1.402; H 0.227 -2.277 -2.732; H 1.079 -3.597 -1.934; H 1.458 -0.470 -3.235; H 2.390 0.850 -2.546; H 3.151 -0.717 -2.815; H 2.852 1.718 1.130; H 4.152 0.815 0.359; H 3.052 1.786 -0.618; C -2.221 1.490 -1.491; C -1.153 2.529 -1.156; C -0.264 2.080 -0.023; C -0.732 1.564 1.210; C -2.207 1.454 1.552; C -2.756 0.070 1.212; C -2.018 -0.561 0.057; C -1.745 0.084 -1.174; H -2.480 1.554 -2.550; H -3.147 1.693 -0.948; H -1.605 3.507 -0.941; H -0.515 2.675 -2.032; H 0.709 2.566 -0.007; H -0.070 1.680 2.064; H -2.764 2.233 1.028; H -2.349 1.655 2.616; H -2.626 -0.585 2.077; H -3.837 0.107 1.018; H -2.086 -1.647 0.030; H -1.614 -0.563 -2.037"}}, {"species": "Rh(cod)", "name": "(1,5-cyclooctadiene)rhodium", "formula": "C8H12Rh", "spin": "doublet", "⟨S²⟩_in_ωB97M-V": 0.755, "spins_tried": ["doublet", "quartet"], "starts_relaxed": {"by the learned potential": 46, "by DFT, until clearly higher": 3}, "in_PBE0-D3(BJ)": {"bonds_to_the_centre": [{"ligand": "cod", "count": 1, "binds": "by 4 of its 4 possible donor atoms", "distances_Å": {"Rh–C": [2.103, 2.104, 2.114, 2.114]}, "sum_of_those_bonds'_orders": 2.13, "ligand's_intrinsic_charge_e": -0.33}], "centre's_charge_e": {"intrinsic": 0.33, "Bader": 0.21}, "centre's_intrinsic_spin_population": 0.81, "dipole_moment_D": 0.4, "highest_filled_level_eV": -4.47, "orbital_gap_eV": 3.42, "zero_point_energy_kJ_per_mol": 474.7, "entropy_at_298_K_J_per_mol_K": 380, "strongest_harmonic_infrared_bands_[cm⁻¹,km/mol]": [[3010, 93], [3062, 80], [3096, 35], [3113, 35], [3131, 55]], "atoms_Å": "Rh 0.000 0.000 0.000; C 2.752 0.582 0.831; C 1.909 1.163 1.984; C 0.442 0.798 1.907; C -0.519 1.597 1.267; C -0.225 2.876 0.525; C 0.980 2.790 -0.433; C 1.177 1.416 -1.039; C 2.004 0.435 -0.469; H 3.103 -0.412 1.118; H 3.654 1.194 0.697; H 2.321 0.809 2.931; H 2.005 2.251 2.006; H 0.081 0.111 2.671; H -1.553 1.482 1.590; H -0.075 3.708 1.225; H -1.118 3.128 -0.052; H 1.893 3.085 0.087; H 0.843 3.522 -1.232; H 0.975 1.332 -2.105; H 2.393 -0.333 -1.137"}}, {"species": "C5Me5", "name": "pentamethylcyclopentadienyl radical", "formula": "C10H15", "smiles": "C[C]1C(C)=C(C)C(C)=C1C", "spin": "doublet", "⟨S²⟩_in_ωB97M-V": 0.767}], "notes_on_the_results": {"doubts": ["The reaction energy by ωB97M(2) lies 54 kJ/mol outside the range of ωB97M-V, PBE0-D3(BJ) and r²SCAN-D4. Either side may be wrong, as where one determinant describes a species badly."]}, "run_times": ["search over shapes, conformers and spins, with the learned potential OrbMol-v2, 3 runs (21 to 46 atoms): 55 to 1,005 s each on 4 vCPUs (AMD EPYC).", "PBE0-D3(BJ) relaxations and vibrations, in the DFT code (46 atoms): 597 s on 32 vCPUs (AMD EPYC).", "single points in four functionals, with PBE0's charges and bond orders, in the DFT code (46 atoms): 469 s on 32 vCPUs (AMD EPYC).", "PBE0-D3(BJ) relaxations and vibrations, in the DFT code, 2 runs (21 to 25 atoms): 180 to 564 s each on 8 vCPUs (AMD EPYC).", "single points in four functionals, with PBE0's charges and bond orders, in the DFT code, 2 runs (21 to 25 atoms): 133 to 343 s each on 8 vCPUs (AMD EPYC).", "PBE0 single points without and with spin–orbit coupling, in the DFT code (46 atoms): 80 s on 16 vCPUs (AMD EPYC).", "PBE0 single points without and with spin–orbit coupling, in the DFT code, 2 runs (21 to 25 atoms): 63 to 114 s each on 8 vCPUs (AMD EPYC).", "PBE0-D3(BJ) single points of the two unrelaxed fragments, in the DFT code (21 atoms): 23 s on 16 vCPUs (AMD EPYC)."]}